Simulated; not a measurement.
{"formula": "Cu2GaAlSe2S2", "space_group": "C2", "property": "orbital make-up of the electronic states", "method": {"name": "r²SCAN, with Löwdin's projections of the states", "program": "our DFT code", "known_error": "In our tests on 61 crystals, our DFT code and VASP agreed within 0.05 eV on a centre and 1 point on a share nine times in ten, but another choice of orbitals often changes a share by 10 to 60% of itself, and typically moves a centre by 0.1 eV, or by 0.3 for an early metal's d and 0.7 for a metal's p."}, "notes": ["Our DFT code projects the states on free atoms' orbitals, made orthogonal by Löwdin's method, and our own script averages over energy, so counts and shares are approximate.", "A shell's centre is the mean energy of the middle 80% of its filled states, over all its element's atoms, and its marks are the means around their 10% and 90% points. Its count includes its share of the bonds, so a formally empty shell has one too.", "Energies are from the valence-band top, and states are counted down to −12 eV, or −17 for Ga 4s, Ga 4p, Al 3p, Se 4p and S 3p. A shell may have gaps between its marks, so its centre is a mean and needn't be a level. Weight in a distant band can pull a mark far out, and the centre too.", "The shares of the highest filled and the lowest empty state are means over any states that are degenerate with them. Those within 0.3 eV can differ, since a flatter band nearby can outweigh that state.", "These states are calculated without spin–orbit coupling, which would split Se 4p.", "The remaining notes are on the crystal's structure and ground state.", "r²SCAN puts Cu's and Ag's filled d levels too high, so such a compound's gap is typically 0.6 to 1.1 eV too narrow, and can close."], "caution": "Some of these results are doubtful; see the notes after them.", "structure": {"cell": {"a": 7.705, "b": 10.788, "c": 5.462, "beta": 135.1}, "sites": [["Cu", "2a", 0, 0, 0], ["Cu", "2b", 0, 0.2795, 0.5], ["Ga", "2a", 0, 0.5131, 0], ["Al", "2b", 0, 0.7711, 0.5], ["Se", "4c", 0.2442, 0.1417, 0.9971], ["S", "4c", 0.249, 0.8897, 0.5072]], "relaxed_in": "r²SCAN", "starting_structure": "a calculated one from the Materials Project"}, "values": {"filled_shells": {"Cu 3d": {"electrons_per_atom": 9.8, "centre_eV": -1.69, "lower_mark_eV": -3.7, "upper_mark_eV": -0.7}, "Ga 4s": {"electrons_per_atom": 1.0, "centre_eV": -8.2, "lower_mark_eV": -14.6, "upper_mark_eV": -3.8}, "Ga 4p": {"electrons_per_atom": 1.7, "centre_eV": null, "lower_mark_eV": null, "upper_mark_eV": -2.2}, "Al 3p": {"electrons_per_atom": 1.6, "centre_eV": null, "lower_mark_eV": null, "upper_mark_eV": -2.1}, "Se 4p": {"electrons_per_atom": 4.7, "centre_eV": -3.73, "lower_mark_eV": -6.2, "upper_mark_eV": -0.9}, "S 3p": {"electrons_per_atom": 4.8, "centre_eV": -4.35, "lower_mark_eV": -6.6, "upper_mark_eV": -1.5}}, "shares_within_0.3_eV_of_the_valence_band_top_percent": {"Cu 3d": 52, "Se 4p": 24, "S 3p": 19, "Al 3p": 1, "Ga 4p": 1, "the rest": 4}, "shares_within_0.3_eV_of_the_conduction_band_bottom_percent": {"Ga 4s": 21, "S 3p": 8, "Se 4p": 7, "Cu 3d": 3, "Ga 4p": 2, "Al 3p": 1, "the rest": 58}, "shares_of_the_highest_filled_state_percent": {"Cu 3d": 50, "S 3p": 26, "Se 4p": 22, "the rest": 3}, "shares_of_the_lowest_empty_state_percent": {"Ga 4s": 21, "Se 4p": 5, "S 3p": 5, "Cu 3d": 2, "Ga 4p": 1, "Al 3p": 1, "the rest": 66}}, "ground_state": {"method": "r²SCAN", "program": "our DFT code", "energy_above_hull_meV_per_atom": 30, "magnetic_order": "none"}, "notes_on_the_results": {"notes": ["Part of Ga 4p lies far down, among the s bands, which pull its lower mark down to −14.0 eV, and can pull its centre too, which comes out at −6.82 eV, so neither is given as a value.", "Part of Al 3p lies far down, among the s bands, which pull its lower mark down to −14.2 eV, and can pull its centre too, which comes out at −7.17 eV, so neither is given as a value.", "The rest of the states lies in shells that aren't named, such as most elements' outer s, or in no orbital, as between the atoms. At the conduction-band bottom it is so large that the named shells are a poor description. Most metals' empty p shells aren't projected on, so their neighbours' counts and shares take in part of that weight."]}, "run_times": {"this_property": ["Our DFT code, r²SCAN single point with density of states (8 atoms, 5×5×5 k-mesh, 12×12×12 k-mesh for the density of states): 29 s on 16 vCPUs (AMD EPYC)."]}}